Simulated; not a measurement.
{"formula": "SrLa2P2N6", "space_group": "P-1", "property": "band gap", "method": {"name": "HSE06, without phonons or spin–orbit coupling, but for the values that name the coupling", "program": "dft", "known_error": "In our tests on 150 semiconductors to which it gave 1 to 4 eV, HSE06 missed the measured gap by 0.3 eV on average, and was up to about 1 eV too narrow in ionic ones."}, "values": {"band_gap_eV": 2.86, "gap_type": "direct", "valence_top_at": "Γ", "conduction_bottom_at": "Γ", "least_direct_gap_eV": 2.86, "band_gap_with_spin_orbit_eV": 2.86}, "structure": {"cell": {"a": 5.476, "b": 5.947, "c": 6.585, "alpha": 112.01, "beta": 95.92, "gamma": 115.81}, "sites": [["Sr", "1a", 0, 0, 0], ["La", "2i", 0.2547, 0.4295, 0.6726], ["P", "2i", 0.3324, 0.7738, 0.2626], ["N", "2i", 0.2044, 0.5124, 0.3176], ["N", "2i", 0.207, 0.9748, 0.3478], ["N", "2i", 0.4708, 0.2094, 0.8932]], "relaxed_in": "r²SCAN", "starting_structure": "a calculated one from the Alexandria database"}, "ground_state": {"method": "r²SCAN", "program": "dft", "energy_above_hull_meV_per_atom": 111, "band_gap_eV": 2.16, "magnetic_order": "none"}, "notes_on_the_results": {"notes": ["Spin–orbit coupling doesn't change the gap in r²SCAN on this structure, and so is taken not to change HSE06's."]}, "run_times": {"this_property": ["HSE06 single point with band energies (11 atoms, 64 k-points, bands at 3 k-points): 17 s on 16 vCPUs (AMD EPYC).", "r²SCAN+SOC single point with band energies (11 atoms, 64 k-points, with a search for the band edges over many further k-points): 15 s on 16 vCPUs (AMD EPYC).", "Together these used 8.5 vCPU-minutes.", "Of these, the runs added for a study of the band edges with spin–orbit coupling (methods run: r²SCAN+SOC) used 4.0 vCPU-minutes.", "A calculation may also rest on runs that weren't added for it."]}}